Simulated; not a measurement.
{"formula": "C32H16F12N6O4S8Zn", "space_group": "P-1", "property": "relaxed structure and formation energy", "method": {"name": "r²SCAN+rVV10", "program": "dft", "known_error": "On molecular and organic crystals with hydrogen in our tests, none with a Hubbard U, it put 14 formation energies 0.1 eV per atom below their measured enthalpies, and made volumes 5% too small, on average. Its competing phases and elements may have used any of our builds. Put on one zero, their energies agreed within 0.13 meV per atom in nine of ten, but about one magnetic run in fifty ended in another state."}, "notes": ["The hull is built from a list of measured and predicted phases of these elements, in the same method. Most of those were relaxed by a learned potential and then loosely by DFT, which in a few left the potential's cell as it was.", "The formation energy leaves out zero-point energy, which matters with so much hydrogen.", "The cohesive energy is relative to free atoms, and not to free molecules.", "An organic compound can lie far above the hull and still keep, since its bonds change only over high barriers.", "The groups are judged by their atoms' distances, and leave out bonds to metals.", "A label such as C1 counts that element's sites, in the structure's order.", "Our list of phases has no other structure of this formula, so none was compared."], "caution": "Some of these results are doubtful; see the notes after them.", "structure": {"cell": {"a": 8.759, "b": 9.146, "c": 13.214, "alpha": 74.65, "beta": 79.63, "gamma": 70.11}, "sites": [["Zn", "1a", 0, 0, 0], ["C", "2i", 0.009, 0.7239, 0.8724], ["C", "2i", 0.0469, 0.2743, 0.4735], ["C", "2i", 0.0538, 0.7074, 0.1844], ["C", "2i", 0.1293, 0.2222, 0.0597], ["C", "2i", 0.1152, 0.1398, 0.5449], ["C", "2i", 0.1328, 0.3695, 0.399], ["C", "2i", 0.137, 0.5882, 0.2648], ["C", "2i", 0.1413, 0.7842, 0.8525], ["C", "2i", 0.1909, 0.8278, 0.4247], ["C", "2i", 0.2673, 0.2972, 0.043], ["C", "2i", 0.2823, 0.7845, 0.1253], ["C", "2i", 0.2937, 0.7069, 0.7835], ["C", "2i", 0.3398, 0.845, 0.3877], ["C", "2i", 0.3636, 0.6658, 0.2048], ["C", "2i", 0.3533, 0.2338, 0.6713], ["C", "2i", 0.4177, 0.0967, 0.7389], ["O", "2i", 0.1585, 0.1216, 0.0045], ["O", "2i", 0.1564, 0.8959, 0.8837], ["N", "2i", 0.0517, 0.4937, 0.3338], ["N", "2i", 0.1264, 0.8045, 0.1159], ["N", "2i", 0.2928, 0.5685, 0.2742], ["H", "2i", 0.0149, 0.6316, 0.8337], ["H", "2i", 0.0717, 0.2774, 0.8246], ["H", "2i", 0.2448, 0.0906, 0.5529], ["H", "2i", 0.2651, 0.3349, 0.3989], ["H", "2i", 0.2264, 0.307, 0.6742], ["H", "2i", 0.3402, 0.8646, 0.0697], ["H", "2i", 0.3506, 0.0387, 0.8051], ["H", "2i", 0.4895, 0.6507, 0.2123], ["S", "2i", 0.0101, 0.9593, 0.3742], ["S", "2i", 0.1656, 0.6686, 0.5275], ["S", "2i", 0.3751, 1.0017, 0.2868], ["S", "2i", 0.4819, 0.3, 0.566], ["F", "2i", 0.2474, 0.3954, 0.1069], ["F", "2i", 0.2778, 0.3813, 0.943], ["F", "2i", 0.2847, 0.582, 0.7533], ["F", "2i", 0.3205, 0.8142, 0.6956], ["F", "2i", 0.412, 0.1836, 0.057], ["F", "2i", 0.4246, 0.6583, 0.8373]], "relaxed_in": "r²SCAN+rVV10", "before_relaxation": {"source": "a measured one from the Crystallography Open Database", "space_group": "P-1", "cell": {"a": 9.057, "b": 9.894, "c": 13.056, "alpha": 73.05, "beta": 77.06, "gamma": 68.72}, "sites": [["Zn", "1a", 0, 0, 0], ["C", "2i", 0.0357, 0.7438, 0.8684], ["C", "2i", 0.0444, 0.2865, 0.4667], ["C", "2i", 0.0575, 0.7126, 0.1863], ["C", "2i", 0.1044, 0.2111, 0.0628], ["C", "2i", 0.1095, 0.1583, 0.5362], ["C", "2i", 0.13, 0.381, 0.3925], ["C", "2i", 0.1397, 0.5922, 0.2606], ["C", "2i", 0.1576, 0.8049, 0.8467], ["C", "2i", 0.1891, 0.8117, 0.4322], ["C", "2i", 0.2276, 0.2941, 0.0423], ["C", "2i", 0.2805, 0.7797, 0.1222], ["C", "2i", 0.314, 0.7364, 0.7782], ["C", "2i", 0.3338, 0.8269, 0.3939], ["C", "2i", 0.3616, 0.66, 0.1968], ["C", "2i", 0.3644, 0.2421, 0.6675], ["C", "2i", 0.4283, 0.1133, 0.734], ["O", "2i", 0.1453, 0.1145, 0.0095], ["O", "2i", 0.1616, 0.9113, 0.8776], ["N", "2i", 0.0525, 0.5009, 0.3311], ["N", "2i", 0.1274, 0.8072, 0.1161], ["N", "2i", 0.2927, 0.566, 0.2666], ["H", "2i", 0.0482, 0.6684, 0.8351], ["H", "2i", 0.0497, 0.272, 0.8149], ["H", "2i", 0.2188, 0.1234, 0.5401], ["H", "2i", 0.2402, 0.3552, 0.3892], ["H", "2i", 0.256, 0.2948, 0.678], ["H", "2i", 0.3343, 0.8426, 0.0752], ["H", "2i", 0.3657, 0.0728, 0.793], ["H", "2i", 0.4687, 0.6447, 0.1981], ["S", "2i", 0.0126, 0.9399, 0.3824], ["S", "2i", 0.1611, 0.6596, 0.535], ["S", "2i", 0.3673, 0.9783, 0.292], ["S", "2i", 0.4909, 0.3082, 0.5608], ["F", "2i", 0.203, 0.3763, 0.1075], ["F", "2i", 0.2317, 0.3752, 0.9411], ["F", "2i", 0.3183, 0.6154, 0.7522], ["F", "2i", 0.3342, 0.8332, 0.684], ["F", "2i", 0.3741, 0.199, 0.0464], ["F", "2i", 0.4365, 0.7031, 0.8269]]}}, "values": {"formation_energy_eV_per_atom": -0.367, "energy_above_hull_meV_per_atom": 341, "cohesive_energy_eV_per_atom": 4.94, "band_gap_eV": 0.96, "gap_is_direct": true, "least_direct_gap_eV": 0.96, "density_g_per_cm3": 1.91, "volume_Å3_per_atom": 12.09, "magnetic_order": "none", "covalent_groups_of_non_metals_per_formula_unit": {"C5HF6O2": 2, "C11H7N3S4": 2}, "dimensions_of_bonding": 0, "is_polar": false, "nearest_neighbours_Å": {"C–H": 1.08, "C–O": 1.25, "C–N": 1.3, "C–C": 1.34, "C–F": 1.34, "C–S": 1.71, "Zn–O": 2.07}, "neighbours": {"Zn": "4 O at 2.07 Å and 2 N at 2.14 Å [ZnO₄N₂ octahedron]", "C1": "1 H at 1.08 Å and 2 C at 1.40 Å (C–C–C 123°)", "C2": "2 C at 1.36 and 1.42 Å (126° apart) and 1 S at 1.76 Å", "C3, C6, C11 and C14": "1 H at 1.08 to 1.09 Å, 1 N at 1.30 to 1.34 Å and 1 C at 1.39 to 1.42 Å (N–C–C 119 to 123°)", "C4 and C8": "1 O at 1.25 Å and 2 C at 1.40 to 1.54 Å", "C5, C15 and C16": "1 H at 1.08 Å, 1 C at 1.34 to 1.36 Å and 1 S at 1.71 to 1.75 Å (C–C–S 117 to 118°)", "C7": "2 N at 1.34 and 1.38 Å and 1 C at 1.40 Å", "C9 and C13": "1 C at 1.35 Å and 2 S at 1.75 Å", "C10 and C12": "3 F at 1.34 to 1.35 Å and 1 C at 1.54 Å", "O1 and O2": "1 C at 1.25 Å and 1 Zn at 2.07 Å (C–O–Zn 124°)", "N1 and N3": "2 C at 1.30 to 1.38 Å (117 to 118° apart)", "N2": "2 C at 1.33 and 1.34 Å (118° apart) and 1 Zn at 2.14 Å", "H1, H2, H3, H4, H5, H6, H7 and H8": "1 C at 1.08 to 1.09 Å", "S1, S2, S3 and S4": "2 C at 1.71 to 1.76 Å (94 to 96° apart)", "F1, F2, F3, F4, F5 and F6": "1 C at 1.34 to 1.35 Å"}, "lowest_mixture_of_other_formulas": [{"formula": "C", "share_of_atoms": 0.377}, {"formula": "NH4(HF)3F", "space_group": "R3c", "share_of_atoms": 0.347, "formation_energy_eV_per_atom": -1.365, "structure_is_from": "the Materials Project"}, {"formula": "S", "share_of_atoms": 0.101}, {"formula": "CO2", "space_group": "Pa-3", "share_of_atoms": 0.076, "formation_energy_eV_per_atom": -1.384, "structure_is_from": "the Materials Project"}, {"formula": "N2", "space_group": "P4_2/mnm", "share_of_atoms": 0.047, "formation_energy_eV_per_atom": -0.047, "structure_is_from": "the Materials Project"}, {"formula": "ZnF2", "space_group": "P4_2/mnm", "share_of_atoms": 0.038, "formation_energy_eV_per_atom": -2.619, "structure_is_from": "the Materials Project"}, {"formula": "CF4", "space_group": "C2/c", "share_of_atoms": 0.014, "formation_energy_eV_per_atom": -2.036, "structure_is_from": "the Materials Project"}], "energy_above_that_mixture_meV_per_atom": 341}, "measured": ["Measured at an unlisted temperature: a = 9.057 Å, b = 9.894 Å, c = 13.056 Å, α = 73.05°, β = 77.06° and γ = 68.72° (Cosquer et al., Dalton Transactions, 2009; COD 7001197). The relaxed volume is 7.6% smaller. In the measured cell, the relaxed fractional coordinates put the farthest atom 0.56 Å from its measured place. One C atom's 3 nearest F in the measured crystal lie at a mean of 1.31 Å, and in the relaxed one the same atoms lie at a mean of 1.34 Å. Either the calculation or the measurement may be at fault, since published coordinates are often much less sure than the cell."], "notes_on_the_results": {"notes": ["DFT reaches this structure both by itself and after a learned potential has taken the relaxation's first steps. No distortion of lower symmetry was looked for, except any that an order of spins or orbitals brings, so the crystal may be unstable against one.", "The crystal's relaxation moved far from the starting structure.", "Its volume ends 8% smaller and its cell's b ends 8% shorter than in the measured structure from which it began. The calculation leaves out thermal and zero-point expansion.", "The strongest bonds, judged by their lengths, form separate ZnC₃₂O₄N₆H₁₆S₈F₁₂ groups, and the shortest contact between those is H–H at 2.20 Å. Between atoms other than H it is F–F at 2.69 Å.", "The formation energy is relative to hcp Zn, graphite, O₂ molecules, N₂ molecules, H₂ molecules, orthorhombic S₈ and F₂ molecules.", "No moments survive from a start with parallel spins.", "The band gap is direct, at the zone-boundary point k = (0.5, 0.5, 0). Here k is in the reciprocal axes of the conventional cell.", "In our tests on crystals of molecules, so narrow a gap in r²SCAN+rVV10 was typically 25 to 40% narrower than HSE06's, which may itself be too narrow."]}, "run_times": {"relaxation_and_ground_state": ["The learned potential PET-MAD, first guess at the structure, which DFT may not use (79 atoms): 51 s on 4 vCPUs (Intel Xeon).", "r²SCAN+rVV10 single point, 4 runs (79 atoms): from 39 s (12 k-points, spin-polarised) to 74 s (64 k-points) on 16 vCPUs (Intel Xeon), summing to 3.8 min.", "r²SCAN+rVV10 relaxation, 5 runs (79 atoms): from 23 s (12 k-points, 2 steps) to 2.5 min (24 k-points, 17 steps) on 16 vCPUs, summing to 5.4 min.", "r²SCAN+rVV10 single point with band energies, 2 runs (79 atoms, 32 k-points): 34 s (bands at 32 k-points) and 1.8 min (bands at 114 k-points) on 16 vCPUs (Intel Xeon).", "Together these used 3.1 vCPU-hours."]}}